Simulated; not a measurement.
{"formula": "YTaO4", "space_group": "P2/c", "property": "the gap and the moments in a hybrid functional", "method": {"name": "a hybrid functional, starting from the crystal as relaxed in r²SCAN", "program": "dft", "settings": {"hybrid": "r2SCANh"}, "run_in": "r²SCANh", "as_run": ["The DFT code calculated the crystal as relaxed in r²SCAN, with no atom moved, in r²SCANh, which has 10% exact exchange at every range, with the rest of exchange and correlation from r²SCAN."], "in_general": "Bands and any moments are made self-consistent in the hybrid from the ground state's magnetic order, with atoms held and without spin–orbit coupling. The less a crystal screens, the more exact exchange it needs. In our tests against 125 nonmagnetic solids' measured gaps, HSE06 was mostly nearer where PBE0 gave under 5 eV, which averaged 0.5 too wide. PBE0 was nearer above. Beyond 6.5 eV both fell short. The DFT code gives the levels and the moments, and our own scripts find the band edges among them."}, "notes": ["The DFT code calculated the crystal as relaxed in r²SCAN, with no atom moved, in r²SCANh, which has 10% exact exchange at every range, with the rest of exchange and correlation from r²SCAN."], "values": {"band_gap_by_r²SCANh_in_eV": 5.46}, "structure": {"cell": {"a": 5.115, "b": 5.459, "c": 5.305, "beta": 96.46}, "sites": [["Y", "2e", 0, 0.234, 0.25], ["Ta", "2f", 0.5, 0.6947, 0.25], ["O", "4g", 0.2512, 0.0841, 0.5994], ["O", "4g", 0.2683, 0.4367, 0.9925]], "relaxed_in": "r²SCAN", "starting_structure": "a measured one from the Crystallography Open Database"}, "notes_on_the_results": {"notes": ["Band gap (r²SCANh): 5.46 eV, indirect, from Γ to a point near k = (0.34, 0.5, 0.36). The least direct gap is 5.87 eV, at a point near k = (0.27, 0.29, 0.29). r²SCAN's own gap is 4.59 eV, and its least direct gap is 4.98 eV. Here k is in the reciprocal axes of the conventional cell."]}, "run_times": {"this_calculation": ["r²SCANh single point with band energies (12 atoms, 40 k-points, bands at 8 k-points): 18 s on 16 vCPUs (AMD EPYC)."]}}